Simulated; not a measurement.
{"formula": "LaZr9O20", "space_group": "P1", "property": "Bader charges", "method": {"name": "r²SCAN, with Bader's analysis of the density", "program": "our DFT code", "known_error": "In our tests on over 100 crystals, our DFT code's and VASP's mean charges of an element differed by 0.01 e in the median, and by about 0.3 e at most, in perchlorates, where our DFT code's match a calculation with all the electrons."}, "notes": ["Sites are numbered by element in the order of the structure's list, and are given only where an element's atoms differ by 0.05 e or more.", "A Bader charge is not an oxidation state: in a salt it's usually smaller, and in an alloy it also counts how the atoms share the space.", "Our own script averages the atoms' charges, and gives any maximum of the density on a bond between two like atoms of a non-metal or metalloid to those atoms.", "The remaining notes are on the crystal's structure and ground state.", "Where the moments lie on non-metals, the gap in r²SCAN can be far narrower than a hybrid functional's.", "r²SCAN can choose the wrong magnetic order, or give one to a crystal that really has none."], "caution": "The crystal's structure or ground state is in some doubt; see the notes after the results.", "values": {"mean_charges_e": {"La": 2.17, "Zr": 2.69, "O": -1.32}, "charges_of_unlike_sites_e": {"O1": -1.37, "O2": -1.22, "O3": -1.34, "O4": -1.34, "O5": -1.35, "O6": -1.33, "O7": -0.95, "O8": -1.36, "O9": -1.35, "O10": -1.33, "O11": -1.33, "O12": -1.36, "O13": -1.35, "O14": -1.27, "O15": -1.34, "O16": -1.36, "O17": -1.36, "O18": -1.33, "O19": -1.36, "O20": -1.35}, "mean_basin_volumes_Å3": {"La": 16.7, "Zr": 10.1, "O": 12.4}}, "structure": {"cell": {"a": 6.37, "b": 7.333, "c": 8.423, "alpha": 75.22, "beta": 77.26, "gamma": 71.1}, "sites": [["La", "1a", -0.0041, -0.0086, -0.0029], ["Zr", "1a", 0.2005, 0.8082, 0.6003], ["Zr", "1a", 0.1944, 0.3029, 0.6003], ["Zr", "1a", 0.384, 0.0958, 0.2178], ["Zr", "1a", 0.4146, 0.6093, 0.2055], ["Zr", "1a", 0.5845, 0.9072, 0.803], ["Zr", "1a", 0.606, 0.4202, 0.7902], ["Zr", "1a", 0.8002, 0.2029, 0.3983], ["Zr", "1a", 0.7903, 0.6954, 0.4145], ["Zr", "1a", 0.9731, 0.4953, 0.0071], ["O", "1a", 0.0182, 0.2006, 0.1678], ["O", "1a", 0.1481, 0.6403, 0.09], ["O", "1a", 0.129, 0.5579, 0.4198], ["O", "1a", 0.1769, 0.128, 0.4403], ["O", "1a", 0.2384, 0.9768, 0.7468], ["O", "1a", 0.3134, 0.5098, 0.6865], ["O", "1a", 0.3391, 0.3474, 0.0029], ["O", "1a", 0.396, 0.9118, 0.0488], ["O", "1a", 0.4045, 0.7861, 0.3685], ["O", "1a", 0.5084, 0.3086, 0.2801], ["O", "1a", 0.5292, 0.1527, 0.5995], ["O", "1a", 0.5945, 0.7196, 0.6408], ["O", "1a", 0.6184, 0.5754, 0.9621], ["O", "1a", 0.6644, 0.1256, 0.8778], ["O", "1a", 0.7189, 0.9528, 0.2424], ["O", "1a", 0.766, 0.5404, 0.2378], ["O", "1a", 0.8101, 0.3799, 0.5539], ["O", "1a", 0.9124, 0.9064, 0.4982], ["O", "1a", 0.9235, 0.7651, 0.8281], ["O", "1a", 0.9777, 0.3369, 0.8248]], "relaxed_in": "r²SCAN", "starting_structure": "a calculated one from the Materials Project"}, "ground_state": {"method": "r²SCAN", "program": "our DFT code", "energy_above_hull_meV_per_atom": 80, "magnetic_order": "ferromagnetic", "kind_of_order_is_decided_in_this_method": false}, "notes_on_the_results": {"notes": ["The remaining notes are on the crystal's structure and ground state.", "The crystal's relaxation moved far from the starting structure.", "Learned potentials relaxed some other structures of this formula and put them higher, and DFT didn't calculate them, so one may still be lower.", "The magnetic order is undecided, since the lowest states are too close to rank with confidence.", "The gap depends on the order: in r²SCAN and on the same k-points, another state, with opposed spins and no net moment, has a gap that is 0.07 eV wider."]}, "run_times": {"this_property": ["Our DFT code, r²SCAN single point with Bader charges (30 atoms, 120 k-points, spin-polarised): 2.1 min on 16 vCPUs (AMD EPYC)."]}}